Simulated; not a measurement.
{"formula": "Cu2U3O8(CO3)2(OH)2·4H2O", "space_group": "P-1", "property": "refractive index and optical absorption", "method": {"name": "r²SCAN+rVV10 by independent particles, moved to HSE06's gap, without excitons, local fields, phonons or spin–orbit coupling", "program": "dft", "known_error": "We have no test on magnets, and in our tests on 54 other crystals with direct gaps over 1.2 eV, it missed the refractive index measured below the gap by 3% on average."}, "notes": ["Spin–orbit coupling, which is left out, narrows the band gap by an estimated 0.13 eV, and may move the onsets by as much.", "The onsets share the error of HSE06's gap. In our tests on nine magnetic oxides of copper, HSE06's gap was always wider than the measured one, by 1.4 eV on average.", "Coordinates of k are in the reciprocal axes of the conventional cell.", "The remaining notes are on the crystal's structure and ground state.", "Without a U, the gap in r²SCAN+rVV10 of a compound with moments on an open d shell can be several times too narrow.", "With spin–orbit coupling a gap in r²SCAN+rVV10 is usually too narrow, so it needn't be nearer the real one than the gap without.", "r²SCAN+rVV10 can choose the wrong magnetic order, or give one to a crystal that really has none."], "caution": "The crystal's structure or ground state is in some doubt; see the notes after the results.", "structure": {"cell": {"a": 6.905, "b": 7.709, "c": 7.724, "alpha": 89.93, "beta": 94.54, "gamma": 91.81}, "sites": [["Cu", "2i", 0.2641, 0.4939, 0.4967], ["U", "1a", 0, 0, 0], ["U", "2i", 0.4819, 0.8035, 0.862], ["H", "2i", 0.1658, 0.2211, 0.6685], ["H", "2i", 0.1841, 0.7728, 0.3199], ["H", "2i", 0.3247, 0.8218, 0.4871], ["H", "2i", 0.3672, 0.1848, 0.6013], ["H", "2i", 0.4721, 0.4599, 0.7583], ["C", "2i", 0.03, 0.3184, 0.2295], ["O", "2i", -0.0039, 0.8622, 0.1948], ["O", "2i", 0.0383, 0.4454, 0.3337], ["O", "2i", 0.1332, 0.7422, 0.8416], ["O", "2i", 0.1798, 0.239, 0.1859], ["O", "2i", 0.2503, 0.25, 0.5751], ["O", "2i", 0.2885, 0.7302, 0.4014], ["O", "2i", 0.3153, 0.9913, 0.0126], ["O", "2i", 0.4435, 0.9324, 0.6648], ["O", "2i", 0.4583, 0.5597, 0.68], ["O", "2i", 0.4833, 0.3268, 0.9456]], "relaxed_in": "r²SCAN+rVV10", "starting_structure": "a calculated one from the Materials Project"}, "values": {"refractive_index_at_long_wavelengths": 1.79, "electronic_permittivity": 3.19, "refractive_index_at_589_nm": 1.82, "refractive_index_at_589_nm_by_polarisation": {"at 42° from a": 1.79, "at 12° from b": 1.8, "at 44° from c": 1.87}, "birefringence_at_long_wavelengths": 0.078, "birefringence_at_589_nm": 0.081, "abbe_number": 30, "onset_of_direct_absorption_at_1_per_μm_eV": 3.95, "onset_above_band_gap_eV": 0.07, "onset_of_direct_absorption_at_10_per_μm_eV": 4.63, "direct_absorption_at_589_nm_per_μm": 0, "efficiency_of_an_ideal_solar_cell_0.5_μm_thick_by_direct_absorption_percent": 0.0}, "ground_state": {"method": "r²SCAN+rVV10", "program": "dft", "energy_above_hull_meV_per_atom": 4, "magnetic_order": "ferromagnetic", "kind_of_order_is_decided_in_this_method": false}, "notes_on_the_results": {"notes": ["Every transition is moved up by 2.22 eV, which makes the least direct gap 3.92 eV, as in HSE06. The band gap in HSE06 is 3.88 eV, and without phonons nothing is absorbed between the two.", "The transition across r²SCAN+rVV10's least direct gap, at the zone-boundary point k = (0.5, 0, 0), is forbidden or nearly so: its Kane energy 2|p|²/m is under 0.01 eV. No transition at that point up to 3.0 eV higher has a mean Kane energy of 1 eV.", "Some polarisation reaches 1 per μm at 3.93 eV, and at 4.54 eV all of them do, a spread of 0.61 eV. The first polarisation lies at 39° from a and the last at 41° from c, 88° apart.", "Up to 11 eV, the mean ε₂, smoothed, has 5 peaks, of which the lowest in energy and the most prominent are 2.4 at 5.4 eV, 1.5 at 8.2 eV, 2.6 at 9.3 eV and 2.4 at 10.2 eV.", "The shift exceeds the gap that it corrects, so the strength of the absorption near the edge is uncertain. Where that absorption is strong, the index is uncertain too, even at long wavelengths. In a magnet one shift for all transitions is crude, and those within an ion's own shell, which colour many such crystals, are missing. Local fields would lower the index and the absorption most for light polarised perpendicular to its layers. In our tests on four layered semiconductors, that index less the one within the layers was 0.2 to 0.6 too high, so a large birefringence may be half the real one, and a small one many times too small or of the wrong sign. If p, d or f levels of uranium form a band edge, spin–orbit coupling mixes them, which can brighten a weak or forbidden transition, though not one that parity forbids, and can shrink the spread between polarisations. r²SCAN+rVV10 misplaces the f levels of uranium, so the transitions from or to them are unreliable.", "A uranyl group also absorbs light from about 2.5 eV (Skrodzki et al., 2018, Sci. Rep. 8, 11629), by an excitation within the group, which a band gap leaves out.", "The remaining notes are on the crystal's structure and ground state.", "The magnetic order is undecided, since the lowest states are too close to rank with confidence.", "The gap depends on the order: in r²SCAN+rVV10 and on the same k-points, another state, with opposed spins and no net moment, has a gap that is 0.08 eV wider."]}, "run_times": {"this_property": ["HSE06 single point with band energies (37 atoms, 3×3×3 k-mesh, bands at 8 k-points, spin-polarised): 19 min on 16 vCPUs (AMD EPYC).", "r²SCAN+rVV10 single point with independent-particle optics, 2 runs (37 atoms, 120 k-points, spin-polarised): 2.0 min (1 k-point for the optics, 86 empty bands) and 56 min (132 empty bands) on 16 vCPUs (AMD EPYC).", "Together these used 21 vCPU-hours."]}}